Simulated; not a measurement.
{"formula": "VMnRh2", "space_group": "P4/mmm", "property": "orbital make-up of the electronic states", "method": {"name": "r²SCAN, with Löwdin's projections of the states", "program": "our DFT code", "known_error": "In our tests on 61 crystals, our DFT code and VASP agreed within 0.05 eV on a centre and 1 point on a share nine times in ten, but another choice of orbitals often changes a share by 10 to 60% of itself, and typically moves a centre by 0.1 eV, or by 0.3 for an early metal's d and 0.7 for a metal's p."}, "notes": ["Our DFT code projects the states on free atoms' orbitals, made orthogonal by Löwdin's method, and our own script averages over energy, so counts and shares are approximate.", "A shell's centre is the mean energy of the middle 80% of its filled states, over all its element's atoms, and its marks are the means around their 10% and 90% points. Its count includes its share of the bonds, so a formally empty shell has one too.", "Energies are from the Fermi level, and states are counted down to −12 eV, or −17 for V 3d. A shell may have gaps between its marks, so its centre is a mean and needn't be a level. Weight in a distant band can pull a mark far out, and the centre too.", "Densities of states are of both spins, and are converged to about 5%, except beside narrow peaks and in dips. Those at the Fermi level are averaged over about 0.1 eV, so beside a steep edge they take in its tail.", "The rest of the states lies in shells that aren't named, such as most elements' outer s, or in no orbital, as between the atoms. Most metals' empty p shells aren't projected on, so their neighbours' counts and shares take in part of that weight.", "The remaining notes are on the crystal's structure and ground state.", "r²SCAN can give a metal moments that are too large, or that the real one lacks, and can choose the wrong order."], "values": {"filled_shells": {"V 3d": {"electrons_per_atom": 3.8, "centre_eV": -2.06, "lower_mark_eV": -4.5, "upper_mark_eV": -0.2}, "Mn 3d": {"electrons_per_atom": 5.5, "centre_eV": -2.83, "lower_mark_eV": -4.7, "upper_mark_eV": -0.9}, "Rh 4d": {"electrons_per_atom": 8.3, "centre_eV": -2.92, "lower_mark_eV": -4.8, "upper_mark_eV": -0.9}}, "states_at_the_fermi_level_per_eV_per_atom": 1.09, "mean_states_per_eV_per_atom_in_ranges_from_the_fermi_level": {"−1.5 to 0 eV": 1.08, "−0.3 to 0 eV": 1.22, "0 to 0.3 eV": 0.96, "0 to 1.5 eV": 0.74}, "shares_at_the_fermi_level_percent": {"Rh 4d": 41, "V 3d": 29, "Mn 3d": 19, "the rest": 11}, "states_at_the_fermi_level_per_eV_per_atom_of_its_element": {"V 3d": 1.27, "Mn 3d": 0.84, "Rh 4d": 0.89}}, "structure": {"cell": {"a": 3.91, "c": 3.568}, "sites": [["V", "1a", 0, 0, 0], ["Mn", "1c", 0.5, 0.5, 0], ["Rh", "2e", 0, 0.5, 0.5]], "relaxed_in": "r²SCAN", "starting_structure": "a calculated one from the Open Quantum Materials Database"}, "ground_state": {"method": "r²SCAN", "program": "our DFT code", "energy_above_hull_meV_per_atom": 60, "magnetic_order": "ferrimagnetic"}, "notes_on_the_results": {"notes": ["Within 1.5 eV of the Fermi level the density of states, per eV and atom and averaged over about 0.1 eV, is highest (1.52) at the lower end of that range. Within 1.5 eV of the Fermi level it is lowest (0.53) at +0.75 eV."]}, "run_times": {"this_property": ["Our DFT code, r²SCAN single point with density of states (4 atoms, 810 k-points, 5,202-point k-mesh for the density of states, spin-polarised): 54 s on 4 vCPUs (AMD EPYC)."]}}